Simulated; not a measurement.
{"formula": "Ti6RuAl", "space_group": "C2/m", "property": "optical response and colour of a metal", "method": {"name": "r²SCAN", "program": "dft", "known_error": "In our tests on 21 metals, its reflectance near 633 nm missed the measured one by 4 percentage points in the median, but by 19 to 28 in copper, TiN and AuAl₂, and in an earlier test by 38 in VN."}, "notes": ["The spectrum is that of independent particles, without local fields or spin–orbit coupling. The free electrons' damping isn't calculated, but taken as 0.1 eV. The transitions between bands are smeared by 0.1 eV, and their lifetimes, which would smooth peaks and dips, are left out.", "A reflectance is a flat surface's at normal incidence, and the colour is that of its mirror reflection in daylight. They and ε are means over polarisations. The film is free-standing and has that mean ε, and the sunlight is AM1.5G. The sphere is far smaller than the wavelength, and a value for a range is a mean over photon energy.", "The lowest plasmon is taken as the first energy at which ε₁ rises through zero with an ε₂ under 2, or under 5 if that zero is sharp. The strongest peak of energy loss can lie far higher. Over 8 eV ε₁ often grazes zero, so the plasmon can be many eV wide, and another zero could have counted. Its energy hasn't been tested against measurement."], "structure": {"cell": {"a": 5.535, "b": 8.979, "c": 5.285, "beta": 99.17}, "sites": [["Ti", "4i", 0.243, 0, 0.441], ["Ti", "8j", 0.1319, 0.2243, 0.7469], ["Ru", "2a", 0, 0, 0], ["Al", "2b", 0, 0.5, 0]], "relaxed_in": "r²SCAN", "starting_structure": "a calculated one from the Alexandria database"}, "values": {"unscreened_plasma_energy_of_free_electrons_eV": 2.5, "least_unscreened_plasma_energy_over_polarisations_eV": 2.23, "polarisation_of_plasmon_and_onset": "in the direction in which the crystal conducts best", "lowest_plasmon_eV": 16.41, "interband_onset_eV": null, "reflectance_percent": {"450 nm": 57, "550 nm": 55, "633 nm": 57, "650 nm": 57}, "permittivity_at_633_nm": {"ε1": 2.7, "ε2": 27}, "interband_ε2": {"0.5 eV": 72, "0.75 eV": 58, "1 eV": 42, "1.25 eV": 32, "1.5 eV": 29, "2 eV": 26, "3 eV": 17, "5 eV": 9.2}, "colour_CIELAB": {"L*": 80, "a*": 1, "b*": -1, "C*": 1}, "sunlight_absorbed_by_an_opaque_piece_percent": 41, "daylight_through_a_10_nm_film_percent": 18, "width_of_hyperbolic_range_eV": 0.0, "absorption_of_a_small_sphere_in_water_um2_per_um3": {"400 to 700 nm": 12, "700 to 1350 nm": 4.3}, "mean_interband_ε2_from_800_to_2500_nm": 44}, "ground_state": {"method": "r²SCAN", "program": "dft", "energy_above_hull_meV_per_atom": 70, "magnetic_order": "none"}, "notes_on_the_results": {"notes": ["The free electrons' plasma energy is 2.50 eV (2.7 along a, 2.5 perpendicular to the ab plane and 2.2 along b). The plasmon is given for light polarised in the direction in which the crystal conducts best. That polarisation's ε₁ first rises through zero at 1.51 eV, but with an ε₂ of 27 that is too damped to count as a plasmon. The lowest zero that is sharp, or has little loss, is the plasmon at 16.41 eV.", "For light polarised in the direction in which the crystal conducts best, the ε₂ of the transitions between bands is already over 1 at 0.3 eV, the lowest energy that is looked at, so no onset is given. A clear window, in which it stays under 1 just above the plasmon, is looked for only where the plasmon lies under 5 eV.", "At 633 nm, by axis, ε is −0.80 + 29i along a, 3.6 + 27i along b and 5.1 + 25i perpendicular to the ab plane. Depending on the polarisation, the reflectance runs from 54 to 60%, a contrast of 6 points.", "The absorption of a small sphere of it in water has no strong, clear peak between 0.5 and 5 eV, but rises to 57 μm² per μm³ by 5 eV. The sphere's plasmon needs ε₁ near −3.5 and a small ε₂.", "From 0.36 eV to 1.52 eV, ε₁ is negative for one polarisation and positive for another, and that is the widest of several such stretches. But to count as hyperbolic it has to be larger in size than ε₂ in both, and no such range is 0.05 eV wide. Within that stretch it comes nearest at 0.52 eV, where ε is −22 + 90i at 26° from a and 14 + 56i at 35° from c."]}, "run_times": {"this_property": ["r²SCAN single point with independent-particle optics (8 atoms, 8×8×8 k-mesh, 122 bands, k·p interpolation between the k-points): 2.7 min on 4 vCPUs (AMD EPYC)."]}}